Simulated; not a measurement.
{"material": "amorphous Si₆₂C₃₈ at 2.430 g/cm³", "nominal_atomic_percent": {"C": 38.0, "Si": 62.0}, "how_its_cells_were_made": "Learned potentials (NEPs) cooled 6 melts of about 100 atoms (starting temperature 3300 to 3500 K) at 7.7 to 120 K/ps, at the stated density. Of several coolings of each, the amorphous one of lowest energy was annealed by the learned potential PET-MAD. The amorphous ones were 6 from the NEP fitted to PBEsol. VASP, in r²SCAN+rVV10 without spin, then relaxed each glass's atoms at 0 K. Springs hindered gas molecules from forming while it was hot. The density is an input. So fast a quench leaves far more dangling bonds than a real film has, and the composition may really crystallise or unmix.", "cell": "Number 1 of 6. One cell's values scatter about the glass's.", "atoms_in_the_cell": {"C": 38, "Si": 62}, "structure": {"method": "A learned potential's quench, last relaxed in r²SCAN+rVV10 by our DFT code.", "cubic_cell_side_angstrom": 11.452, "positions_angstrom": {"C": [[9.94, 3.39, 5.76], [5.65, 10.98, 9.47], [2.78, 8.19, 1.38], [1.61, 6.56, 10.07], [0.83, 0.88, 10.7], [9.47, 0.19, 0.44], [1.27, 3.79, 10.77], [9.46, 10.1, 3.03], [1.3, 2.44, 1.99], [1.71, 5.45, 1.71], [10.33, 5.87, 0.12], [8.59, 6.96, 2.79], [1.38, 3.84, 4.46], [3.7, 8.67, 9.82], [7.64, 4.73, 1.01], [3.4, 11.02, 0.14], [7.43, 4.26, 4.0], [11.28, 7.63, 2.46], [9.26, 8.69, 0.19], [10.8, 6.63, 5.32], [4.25, 6.26, 0.02], [5.6, 9.1, 0.69], [0.81, 10.64, 1.94], [1.59, 7.81, 7.53], [10.01, 2.77, 0.42], [11.25, 0.87, 4.41], [2.43, 6.97, 4.37], [2.59, 11.05, 8.29], [2.39, 4.01, 8.31], [10.35, 4.55, 2.83], [0.19, 9.23, 4.93], [8.67, 1.83, 3.33], [3.82, 4.2, 5.66], [3.85, 1.87, 10.18], [4.48, 6.16, 8.13], [4.77, 1.77, 7.3], [1.73, 1.85, 6.39], [5.06, 6.29, 2.66]], "Si": [[1.09, 7.67, 5.62], [2.24, 5.28, 5.42], [2.93, 7.44, 10.92], [9.85, 7.31, 1.22], [2.4, 9.95, 1.24], [0.5, 2.43, 0.3], [4.88, 5.31, 9.98], [5.38, 1.35, 9.11], [0.76, 4.12, 2.75], [0.64, 3.69, 8.98], [3.17, 3.1, 4.27], [11.28, 1.4, 9.15], [8.47, 8.47, 9.88], [1.08, 0.83, 2.98], [10.65, 9.19, 10.22], [7.18, 4.71, 10.64], [4.46, 7.06, 4.36], [6.81, 2.38, 3.73], [2.51, 5.96, 8.03], [6.09, 9.19, 4.22], [0.84, 5.48, 11.39], [9.11, 6.07, 10.05], [6.58, 9.69, 8.52], [0.63, 10.92, 5.43], [0.27, 2.58, 5.39], [6.37, 1.28, 1.58], [4.73, 9.95, 10.74], [4.25, 1.28, 0.5], [11.21, 9.37, 3.07], [7.1, 5.58, 2.59], [9.98, 8.37, 5.62], [4.82, 8.03, 8.39], [6.35, 1.53, 6.06], [9.32, 1.59, 10.45], [9.63, 0.36, 3.75], [7.5, 2.64, 9.34], [10.28, 6.38, 3.52], [1.67, 7.12, 2.51], [3.22, 2.96, 7.01], [3.68, 5.19, 1.5], [2.71, 0.76, 5.05], [2.77, 9.16, 8.24], [9.53, 4.46, 1.05], [2.58, 0.44, 10.11], [3.11, 3.62, 10.0], [5.05, 5.55, 6.29], [7.37, 4.88, 5.84], [8.7, 10.13, 1.22], [8.18, 2.92, 6.91], [4.06, 0.02, 7.01], [9.81, 5.29, 6.26], [6.41, 10.19, 1.91], [0.41, 7.44, 9.0], [9.23, 3.53, 3.97], [3.23, 2.83, 1.91], [11.27, 11.04, 0.16], [1.11, 0.43, 7.46], [6.15, 10.54, 6.25], [8.81, 1.66, 1.41], [4.75, 7.6, 1.26], [8.39, 8.58, 3.82], [10.58, 5.48, 8.41]]}}, "density": {"method": "It's an input.", "g_per_cm3": 2.43}, "pressure": {"method": "The static pressure at that density, in r²SCAN+rVV10 by our DFT code.", "known_error": "It was within 1.5 GPa of VASP's in 19 films. It depends on the quench, and isn't a prediction of a deposited film's stress.", "gpa": -8.1}, "thermal_conductivity": {"method": "Calculated by the harmonic theory of Allen and Feldman, in r²SCAN+rVV10 without spin, by our plane-wave PAW DFT code. That relaxed the cell's atoms again at its volume, to 0.003 eV/Å, and found its force constants by perturbation theory, at 500 eV and the k-point (¼, ¼, ¼). They were interpolated to 4×4×4 wavevectors. The long-ranged forces of the Born charges are left out in this cell, where the filled and empty levels at that k-point, which may be a defect's, lie within 0.5 eV, and the levels there are smeared by 0.05 eV. A mode's diffusivity sums its couplings to the others by the heat flux, and we gave that sum's delta function a Gaussian's standard deviation of 1.4 meV, which is four spacings of the lower half of the modes. The modes have Bose–Einstein statistics, and the structure is frozen at every temperature. Anharmonicity, the long free paths of sound waves, any electrons' heat and a film's interfaces are left out.", "known_error": "It failed its check, and can read far too low. For 17 films of silicon nitride, silicon and carbon at room temperature, it gave a median 0.7 of the measured value, and 0.4 to 1.0 for eight in ten. It told them apart no better than one constant does. Hydrogenated silicon came out at a third of the measured value, and a bulk diamond-like carbon at under a tenth. Three carbon films read 0.8 to 1.5 at room temperature, and 0.4 to 0.9 at 100 K.", "cautions": ["Some of these results are doubtful; see the notes after them."], "at_300_k_w_per_m_k": 0.901, "along_x_y_and_z_at_300_k_w_per_m_k": [0.734, 1.1, 0.865], "by_temperature_w_per_m_k": {"100 K": 0.427, "150 K": 0.632, "200 K": 0.763, "250 K": 0.846, "300 K": 0.901, "400 K": 0.964, "500 K": 0.998, "600 K": 1.02}, "notes_on_the_results": {"cautions": ["In this cell, halving or doubling the Gaussian changes the value at 100 K by 19%."]}}, "notes_on_the_results": {"remarks": ["The cells that count have small voids, as 2% of their volume lies over 2.5 Å from any atom."]}, "run_times": ["r²SCAN+rVV10 relaxation, perturbation theory and Allen–Feldman sums in our DFT code (100 atoms): 599 s on 16 vCPUs (AMD EPYC)."]}